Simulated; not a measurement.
{"material": "amorphous Ga₂O₃", "defect": "Cd in place of Ga", "method": "These results are calculated by density functional theory, in the hybrid HSE06 unless a key names another functional. The film is modelled by 6 periodic cells, with no surface, which were chosen from 8 for a low energy and a wide gap. First the learned potential PET-MAD-S 1.6 quenched them from the melt at about 50 K/ps, with springs to keep hot anions from pairing. r²SCAN then aged each by keeping whichever of over 100 local disturbances lowered it, and r²SCAN+rVV10 relaxed it to zero stress. Plain r²SCAN then relaxed its atoms once more. Each site is a random Ga atom of a cell. The film only relaxes about the defect, and isn't melted or annealed with it, so an impurity that was there during growth may be bonded otherwise. Our plane-wave PAW DFT code relaxed each charge at fixed volume and spin, first in r²SCAN (500 eV) from distorted starts and from the neighbouring charges' structures, and then in HSE06 (450 eV) from the best of those, at the k-point (¼, ¼, ¼), with Γ too for the band edges. Spin–orbit coupling and zero-point motion are left out. Charged cells have Kumagai and Oba's correction, and vertical levels that of Gake et al., both in our own code, with the film's dielectric constants from perturbation theory in r²SCAN, at Γ in one to three of its cells.", "known_error": "In our tests, mostly on vacancies, H and main-group guests in oxides and nitrides, a site's thermodynamic level in HSE06 moved by 0.05 eV in VASP at the same structures (root mean square), by 0.2 in a cell four times as large, and by 0.2 with 60% more starts, which moved a mean of six sites by 0.1. Most hardly moved, and a few by 1 eV or more. Those starts moved HSE06's vertical levels by 0.4 eV, and formation energies in both HSE06 and r²SCAN by 0.2, apart from two sites in Si₃N₄. Where we compared them, HSE06's gaps of such cells lay from about 1.5 eV under measured ones (SiO₂ and AlN) to about 1 over (Nb₂O₅), so whether a level near an edge is in a real film's gap isn't settled.", "check_against_measurements": "In HSE06, eleven vertical levels in amorphous oxides were 0.9 eV from measured absorption, photoemission and detrapping energies (root mean square), which misses our bar of 0.6, though an absorption also has the attraction that these leave out. The error in a change was 1.2 eV, against 2.1 for predicting none. HSE06's thermodynamic levels in two silicate glasses failed against redox potentials in melts: under 80% of pairs were in order, and changes were worse than predicting none. A melt compensates each charge and these cells don't, and the errors follow the defect's charge, by about 1 eV for each unit.", "definitions": "A level is the Fermi level at which two relaxed charges are equal in energy, whatever barrier lies between them. A vertical level keeps the atoms of its first charge, and has no attraction between electron and hole. Each method's edges are its own highest filled and lowest empty levels of the same cell with nothing added. They can be tail states, and they and the film's own traps can lie on the miscoordinated atoms that a fast quench leaves. U is the level at which a charge gains an electron less that at which it loses one. It is given only at sites where every carrier is on or beside the defect, and the spin on the Cd changes in both steps with no bond between anions made or broken, so its mean needn't be the difference of the mean levels. A carrier counts as spread if under about half of it lies in a sphere of 15 atoms' volume. So small a cell can't hold a shallow, hydrogen-like state. A state with no unpaired electron is spin-restricted. Each method has its own state of each charge, which is the lowest that it found, except that one with a spread carrier has to be 0.7 eV lower to count, and one with a carrier trapped elsewhere 0.5 eV. Charges that weren't tried can be lower, as the film itself can trap further carriers. A bond is any contact within 0.45 Å of the covalent radii's sum that no third atom bridges at over 80°. Formation energies have the Fermi level at the method's own valence edge, and exchange atoms with hcp Cd and α-Ga. They leave out what the glass itself gained, where undoing the defect shows a gain. If the Cd held all the change, its formal valence would be the charge plus 3. An atom's spin or share is that in its Voronoi cell.", "charges_tried": ["0", "−1"], "site": "5 of 6", "place_angstrom": [8.71, 1.4, 6.09], "bonds_of_the_Ga_that_was_there_in_r2scan": "O at 1.84, O at 1.89, O at 1.91, O at 1.93, O at 2.00 Å", "the_host_cells_atoms_by_number_of_bonds_in_r2scan": {"Ga": {"4": 17, "5": 22, "6": 3}, "O": {"2": 1, "3": 54, "4": 8}}, "structure_before_relaxing_made_from_the_r2scan_host": {"lattice_angstrom": [[10.882, 0.037, -0.084], [0.038, 10.499, -0.013], [-0.081, -0.012, 10.532]], "positions_angstrom": {"Ga1": [6.39, 2.27, 8.42], "Ga2": [7.03, 3.82, 4.78], "Ga3": [2.25, 4.35, 4.91], "Ga4": [0.13, 8.71, 8.74], "Ga5": [3.5, 2.39, 10.21], "Ga6": [4.71, 9.32, 2.86], "Ga7": [4.74, 5.57, 3.38], "Ga8": [6.81, 8.85, 5.44], "Ga9": [7.49, 9.39, 2.06], "Ga10": [9.65, 9.71, 4.56], "Ga11": [5.75, 0.45, 0.28], "Ga12": [3.3, 2.16, 6.96], "Ga13": [9.72, 4.22, 1.78], "Ga14": [6.18, 3.78, 1.15], "Ga15": [8.01, 6.52, 3.33], "Ga16": [10.08, 4.19, 5.67], "Ga17": [5.25, 7.58, 8.38], "Ga18": [0.63, 6.13, 3.08], "Ga19": [3.73, 9.44, 6.24], "Ga20": [4.33, 2.37, 3.46], "Ga21": [3.18, 7.29, 1.44], "Ga22": [5.77, 1.2, 5.47], "Ga23": [9.52, 2.74, 8.77], "Ga24": [3.07, 5.84, 9.56], "Ga25": [6.02, 7.25, 0.77], "Ga26": [4.87, 4.76, 6.8], "Ga27": [2.9, 10.19, 8.76], "Ga28": [0.58, 1.2, -0.06], "Ga29": [8.49, 0.08, 9.2], "Ga30": [8.65, 1.69, 1.49], "Ga31": [2.4, 0.4, 1.94], "Ga32": [0.32, 1.85, 3.88], "Ga33": [8.45, 7.88, 9.49], "Ga34": [7.88, 5.08, 9.71], "Ga35": [0.38, 5.89, -0.16], "Ga36": [10.35, 8.97, 1.28], "Ga37": [7.83, 6.4, 6.58], "Ga38": [0.29, 7.05, 6.09], "Ga39": [1.63, 9.01, 3.83], "Ga40": [1.24, 3.59, 8.26], "Ga41": [2.48, 4.13, 1.76], "O42": [3.3, 8.77, 4.62], "O43": [4.2, 0.75, 2.54], "O44": [6.68, 0.57, 9.2], "O45": [1.09, 10.23, 9.18], "O46": [3.31, 4.25, 0.1], "O47": [1.93, 6.86, 0.17], "O48": [5.47, 10.03, 6.07], "O49": [6.59, 7.87, 9.62], "O50": [7.78, 3.4, 8.97], "O51": [6.71, 4.86, 6.34], "O52": [6.95, 1.89, 6.66], "O53": [4.81, 3.92, 2.36], "O54": [4.06, 1.87, 5.28], "O55": [8.02, 7.46, 4.92], "O56": [10.19, 2.4, 2.28], "O57": [9.59, 5.05, 0.06], "O58": [0.23, 2.86, 9.76], "O59": [0.67, 10.34, 1.18], "O60": [6.36, 7.61, 6.83], "O61": [7.96, 3.42, 1.56], "O62": [9.43, 1.32, -0.16], "O63": [10.18, 0.94, 4.99], "O64": [4.86, 3.08, 7.71], "O65": [0.5, 3.53, 4.64], "O66": [2.97, 9.03, 2.12], "O67": [3.84, 8.72, 7.99], "O68": [7.64, 7.46, 1.82], "O69": [0.21, 8.63, 5.06], "O70": [11.5, 7.93, 2.47], "O71": [10.33, 7.66, 10.18], "O72": [4.34, 5.92, 8.11], "O73": [3.88, 0.43, 10.1], "O74": [8.68, 3.15, 5.12], "O75": [9.2, 9.07, 8.25], "O76": [1.01, 7.71, 7.57], "O77": [4.12, 4.98, 5.07], "O78": [0.69, 4.83, 1.65], "O79": [2.37, 3.75, 6.66], "O80": [9.24, 1.18, 7.84], "O81": [6.21, 2.33, 4.04], "O82": [9.22, -0.9, 2.78], "O83": [6.7, 5.23, 3.6], "O84": [2.81, 5.82, 2.65], "O85": [6.5, 5.37, 0.25], "O86": [10.45, 3.56, 7.34], "O87": [1.27, 6.02, 4.84], "O88": [5.7, 9.27, 1.15], "O89": [4.94, 7.18, 2.47], "O90": [2.6, 3.2, 3.38], "O91": [2.5, 2.25, 8.68], "O92": [1.51, 0.41, 3.61], "O93": [8.66, 9.34, 0.27], "O94": [6.35, 9.35, 3.68], "O95": [9.68, 5.94, 6.08], "O96": [2.8, 0.35, 7.02], "O97": [7.14, 0.73, 1.64], "O98": [4.34, 7.11, -0.1], "O99": [8.36, 6.29, 8.43], "O100": [9.62, 5.59, 3.08], "O101": [5.41, 2.44, 10.53], "O102": [2.17, 1.97, 0.94], "O103": [1.34, 5.28, 8.9], "O104": [8.18, 10.11, 5.59], "Cd105": [8.71, 1.4, 6.09]}}, "gap_in_hse06_ev": 3.75, "gap_in_r2scan_ev": 2.52, "levels": [{"charges": "0/−1", "above_valence_edge_in_hse06_ev": 1.06, "below_conduction_edge_in_hse06_ev": 2.69, "above_valence_edge_in_r2scan_ev": 0.59, "notes_on_hse06": ["Here the spin changes on the atoms beside the Cd, and hardly on the Cd itself."]}], "vertical_levels": [{"from_charge": "0", "to_charge": "−1", "above_valence_edge_in_hse06_ev": 2.41, "below_conduction_edge_in_hse06_ev": 1.34}, {"from_charge": "−1", "to_charge": "0", "above_valence_edge_in_hse06_ev": 0.28, "below_conduction_edge_in_hse06_ev": 3.47}], "states_in_hse06": [{"charge": "0", "unpaired_electrons": 1, "carriers": "on or beside the defect", "lowest_of_the_charges_tried_at_fermi_levels": "below 1.06 eV", "formation_energy_in_r2scan_ev": 4.42, "bonds_of_the_added_Cd": "O at 2.07, O at 2.11, O at 2.18, O at 2.19, O at 2.25 Å", "atoms_with_most_spin": [{"atom": "O52", "spin": 0.57, "from_the_added_atom_angstrom": 2.2, "bonds": "Ga at 1.86, Ga at 1.93, Cd at 2.25 Å"}, {"atom": "O64", "spin": 0.23, "from_the_added_atom_angstrom": 4.5, "bonds": "Ga at 1.93, Ga at 1.95, Ga at 1.98 Å"}, {"atom": "O80", "spin": 0.11, "from_the_added_atom_angstrom": 2.1, "bonds": "Ga at 1.80, Ga at 1.85, Cd at 2.07 Å"}], "unpaired_electrons_tried_in_either_method": [1], "starts": {"HSE06": 3, "r²SCAN": 10}, "largest_force_ev_per_angstrom": 0.033, "relaxed_positions_of_atoms_that_moved_over_0.15_angstrom": {"Ga1": [6.32, 2.27, 8.71], "Ga6": [4.74, 9.13, 2.94], "Ga11": [5.62, 0.48, 0.54], "Ga29": [8.39, 0.06, 9.36], "Ga31": [2.53, 0.37, 1.77], "Ga32": [0.52, 1.9, 3.77], "O43": [4.34, 0.81, 2.34], "O44": [6.58, 0.55, 9.41], "O52": [6.78, 2.02, 6.86], "O63": [10.41, 0.92, 4.79], "O73": [3.75, 0.42, 10.23], "O74": [8.7, 3.43, 4.87], "O80": [9.02, 1.18, 8.03], "O92": [1.72, 0.45, 3.48], "O104": [8.31, 9.98, 5.57], "Cd105": [8.81, 1.56, 6.0]}}, {"charge": "−1", "unpaired_electrons": 0, "lowest_of_the_charges_tried_at_fermi_levels": "above 1.06 eV", "formation_energy_in_r2scan_ev": 5.01, "correction_included_in_hse06_ev": 0.07, "bonds_of_the_added_Cd": "O at 2.10, O at 2.10, O at 2.16, O at 2.24, O at 2.29 Å", "unpaired_electrons_tried_in_either_method": [0], "starts": {"HSE06": 1, "r²SCAN": 7}, "largest_force_ev_per_angstrom": 0.037, "relaxed_positions_of_atoms_that_moved_over_0.15_angstrom": {"Ga32": [0.5, 1.9, 3.78], "O52": [6.88, 2.02, 6.72], "O55": [7.94, 7.3, 4.9], "O62": [9.45, 1.3, -0.01], "O63": [10.29, 0.89, 4.65], "O74": [8.71, 3.45, 4.86], "O80": [9.34, 1.11, 8.06], "O82": [9.25, -1.11, 2.74], "O92": [1.69, 0.45, 3.54], "O104": [8.32, 9.9, 5.6], "Cd105": [8.87, 1.51, 6.06]}}]}